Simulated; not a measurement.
{"formula": "Ga2MoO6", "space_group": "P4_2/mnm", "property": "relaxed structure and formation energy", "method": {"name": "r²SCAN", "program": "dft", "known_error": "On oxides and halides in our tests, it missed measured formation enthalpies by 0.07 eV per atom and volumes by 1% on average. Its competing phases and elements may have used any of our builds. Put on one zero, their energies agreed within 0.13 meV per atom in nine of ten, but about one magnetic run in fifty ended in another state."}, "notes": ["A learned potential took the relaxation's first steps, and DFT finished it. No distortion of lower symmetry was looked for, except any that an order of spins or orbitals brings, so the crystal may be unstable against one.", "The hull is built from a list of measured and predicted phases of these elements, in the same method. Most of those were relaxed by a learned potential and then loosely by DFT, which in a few left the potential's cell as it was.", "In our tests the cohesive energies of 22 transition metals missed by 0.4 eV per atom on average, and a compound carries its elements' errors in proportion.", "A label such as O1 counts that element's sites, in the structure's order.", "The formation energy is relative to α-Ga, bcc Mo and O₂ molecules.", "Our list of phases has no other structure of this formula, so none was compared."], "structure": {"cell": {"a": 4.58, "c": 8.853}, "sites": [["Ga", "4e", 0, 0, 0.3364], ["Mo", "2a", 0, 0, 0], ["O", "4f", 0.2986, 0.2986, 0], ["O", "8j", 0.3041, 0.3041, 0.3393]], "relaxed_in": "r²SCAN", "before_relaxation": {"source": "a calculated one from the Alexandria database", "space_group": "P4_2/mnm", "cell": {"a": 4.649, "c": 9.006}, "sites": [["Ga", "4e", 0, 0, 0.3366], ["Mo", "2a", 0, 0, 0], ["O", "4f", 0.2997, 0.2997, 0], ["O", "8j", 0.305, 0.305, 0.3387]]}}, "values": {"formation_energy_eV_per_atom": -2.01, "energy_above_hull_meV_per_atom": 72, "cohesive_energy_eV_per_atom": 5.16, "band_gap_eV": 1.01, "gap_is_direct": true, "least_direct_gap_eV": 1.01, "density_g_per_cm3": 5.93, "volume_Å3_per_atom": 10.32, "magnetic_order": "none", "dimensions_of_bonding": 3, "is_polar": false, "nearest_neighbours_Å": {"Mo–O": 1.91, "Ga–O": 1.95}, "neighbours": {"Ga": "6 O (2 at 1.95, 2 at 1.97 and 2 at 2.01 Å) [GaO₆ octahedron, angles 78 to 99°]", "Mo": "6 O (4 at 1.91 and 2 at 1.93 Å) [MoO₆ octahedron, angles 83 to 97°]", "O1": "1 Mo at 1.93 Å and 2 Ga at 1.95 Å", "O2": "1 Mo at 1.91 Å and 2 Ga at 1.97 and 2.01 Å"}, "shortest_distances_of_other_pairs_Å": {"Ga–Ga": 2.9, "Ga–Mo": 2.98}, "lowest_mixture_of_other_formulas": [{"formula": "Ga2Mo3O12", "space_group": "Pbcn", "share_of_atoms": 0.63, "formation_energy_eV_per_atom": -2.079, "structure_is_by_analogy": true}, {"formula": "Ga2O3", "space_group": "C2/m", "share_of_atoms": 0.37, "formation_energy_eV_per_atom": -2.087, "structure_is_from": "the Materials Project"}], "energy_above_that_mixture_meV_per_atom": 72}, "notes_on_the_results": {"notes": ["Through its 6 O, Ga shares edges with 1 Ga and 1 Mo, and corners with 4 Ga (Ga–O–Ga 128°) and 4 Mo. Through its 6 O, Mo shares edges with 2 Ga, and corners with 8 Ga.", "No moments survive from a start with parallel spins.", "The band gap is direct, at Γ.", "At its size, the gap in r²SCAN is typically 20 to 40% too narrow, by our tests, and can be under half the real one."]}, "run_times": {"relaxation_and_ground_state": ["The learned potential PET-MAD, first guess at the structure, which DFT may not use (18 atoms): 11 s on 4 vCPUs (Intel Xeon).", "r²SCAN single point, 2 runs (18 atoms): 7 s (192 k-points) and 8 s (75 k-points, spin-polarised) on 4 vCPUs.", "r²SCAN relaxation (18 atoms, 100 k-points, 5 steps): 9 s on 4 vCPUs (Intel Xeon 6975P-C).", "r²SCAN single point with band energies, 2 runs (18 atoms, 75 k-points): 12 s (bands at 3 k-points) and 14 s (bands at 58 k-points) on 4 vCPUs (Intel Xeon).", "Together these used 4.1 vCPU-minutes."]}}